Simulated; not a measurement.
{"conductor": "RuAl (CsCl type)", "boundary": "Σ3 (111)[1-10] symmetric tilt boundary", "disorientation_deg": 60.0, "guest": "W in place of Al", "series": ["The resistance that guests add to the Σ3 (111)[1-10] symmetric tilt boundary of RuAl (CsCl type)", "The resistance that W adds to conductors' grain boundaries"], "method": "Landauer transmission at zero bias between two semi-infinite perfect crystals, from plane-wave PAW DFT in our DFT code, in r²SCAN, PBEsol and LAK (the meta-GGA of Lebeda, Aschebrock and Kümmel), all on one structure. The junction's potential comes from a slab of 55 atoms, with about 15 Å or more of each crystal, k-points that span 38 Å or more, a Gaussian smearing of 0.1 eV and no search for lower electronic states. Each crystal's potential comes from a bulk run of its own. The plane waves fade out smoothly around 450 eV in r²SCAN, 360 eV in PBEsol and 570 eV in LAK. The conductance per area, G, is averaged over the electrons' energies at 300 K, with the atoms at rest, and is summed over 1,306 inequivalent k-points in r²SCAN, which the program refined. With G₁ and G₂ the perfect crystals' ballistic conductances, the specific resistance is 1/G − (1/G₁ + 1/G₂)/2, a formula that takes the arriving electrons' directions to be randomised. 1 fΩ m² is 10⁻¹⁵ Ω m². Those sizes and methods are of the cell with 6.49 guests per nm². The clean boundary has the same cutoffs, in its own repeat.", "structure_found_by": "The clean boundary is flat, ordered and at 0 K. 1,140 trials on interatomic potentials, ranked by the learned potential PET-MAD, proposed its forms, at the crystal's own composition. r²SCAN relaxed the best in a periodic bicrystal, whose boundaries are about 12 Å apart, and this is the lowest that ended soundly, or the simplest that ties with it. It was then set between two perfect crystals at r²SCAN's lattice, which were held at the offset of that bicrystal's grains, and r²SCAN relaxed the 19 Å between them again, in a slab with about 7 Å or more of each. At 1.62 guests per nm², a learned potential proposed the guest's sites, r²SCAN relaxed 2 of them, and the lowest sound one was taken. Each denser cell starts from that site in a smaller repeat, with no new search, so it needn't be the lowest form at its coverage, and whether it would form wasn't calculated. Every cell was relaxed as a bicrystal with guests at one of its two boundaries, whose grains could part and slide, and then between perfect crystals as the clean one was. The guests are an ordered array, and not a random one. The dilute guest had no moment over 0.1 μB, so no cell has spin.", "tests": "On 15 ordered grain boundaries in 11 conductors, 25 Å of each crystal in the slab changed the resistance by at most 0.5%. Relaxing a region about 10 Å thicker around each of those boundaries changed its resistance by at most 2%. As a second code, SIESTA with TBtrans repeated 200 of our smaller ordered boundaries in PBEsol, on the same structures and by the same formula. Of those, 95 had a guest, and 183 were drawn at random. It gave no result on 2 more. Our DFT code's whole resistance differed from SIESTA's by a median 1.3%, and by at most 20%. In seven null tests, in which the guest was the host's own atom in a shaken supercell, the resistance came within 1.5% of the clean boundary's, and our margin for a real change is twice that. Without the refined run, what the guests add in the main method moved by a median 0.2% of the clean boundary's resistance, and by at most 3%, in 51 cells of 19 cases. A null test at copper's coherent twin was then 3.6% off, so without that run the margin is 7% at a boundary that reflects under a tenth.", "lab_check": "We found no usable measurement of what a known amount of an impurity adds to a boundary's resistance. On elemental metals' clean boundaries this method missed its lab check, as in earlier studies, since real polycrystals resisted up to several times as much.", "the_dilute_site": {"about": "In r²SCAN, PBEsol and RPBE, on r²SCAN's structures, scaled to each method's lattice, at a fixed length and at 0 K. A negative energy favours the boundary over the guest's lowest such site in the bulk. In 20 tests, twice the area moved such an energy by about 0.04 eV on average (3 to 6% of the mean size), and by 0.2 eV at most. The lab check above isn't of these energies.", "sort": "in place of Al", "distance_from_the_boundary's_plane_A": 2.01, "segregation_energy_eV": {"r²SCAN": 0.69, "PBEsol": 0.61, "RPBE": 0.6}}, "by_coverage": [{"guests_per_nm2": 1.62, "guests'_spacing_along_their_rows_and_between_those_A": [8.4, 7.3], "doubts": ["Some of these results are doubtful; see the notes after them."], "results": {"r²SCAN": {"specific_resistance_fOhm_m2": 1.42, "conductance_per_fOhm_m2": 0.4677, "perfect_crystal's_ballistic_conductance_per_fOhm_m2": 1.39, "percent_of_channels_reflected": 66.3, "program's_estimate_of_the_k_sum's_error_in_the_conductance_percent": 0.6}, "PBEsol": {"specific_resistance_fOhm_m2": 1.39, "conductance_per_fOhm_m2": 0.4733, "perfect_crystal's_ballistic_conductance_per_fOhm_m2": 1.38, "percent_of_channels_reflected": 65.8, "program's_estimate_of_the_k_sum's_error_in_the_conductance_percent": 0.7}, "LAK": {"specific_resistance_fOhm_m2": 1.46, "conductance_per_fOhm_m2": 0.4589, "perfect_crystal's_ballistic_conductance_per_fOhm_m2": 1.39, "percent_of_channels_reflected": 66.9, "program's_estimate_of_the_k_sum's_error_in_the_conductance_percent": 0.7}}, "clean_boundary's_specific_resistance_fOhm_m2": {"r²SCAN": 1.5, "PBEsol": 1.5, "LAK": 1.53}, "added_resistance_fOhm_m2": {"r²SCAN": -0.09, "PBEsol": -0.11, "LAK": -0.07}, "added_as_percent_of_the_clean": {"r²SCAN": -6, "PBEsol": -7, "LAK": -5}, "agreement": "All 3 methods with a value have it lower the resistance, by 5% to 7%.", "in_r²SCAN": {"guest's_neighbours_within_1.25_times_its_shortest_bonds_A": {"Ru": [2.51, 2.56, 2.56, 2.56, 2.58, 2.58, 2.58], "Al": [3.01, 3.01, 3.01, 3.12, 3.12, 3.12]}, "widening_over_the_clean_boundary_A": 0.05, "grains'_slide_from_the_start_A": 0.0, "largest_change_in_a_distance_under_3.5_A_from_the_start_A": 0.02, "guest's_Bader_charge_e": 0.86}, "notes_on_the_results": {"doubts": ["In r²SCAN and PBEsol and LAK this cell or the clean one lacks the second, refined self-consistent run, so their difference is less sure."]}}, {"guests_per_nm2": 3.24, "guests'_spacing_along_their_rows_and_between_those_A": [4.2, 7.3], "doubts": ["Some of these results are doubtful; see the notes after them."], "results": {"r²SCAN": {"specific_resistance_fOhm_m2": 1.56, "conductance_per_fOhm_m2": 0.4383, "perfect_crystal's_ballistic_conductance_per_fOhm_m2": 1.39, "percent_of_channels_reflected": 68.4, "program's_estimate_of_the_k_sum's_error_in_the_conductance_percent": 0.8}, "PBEsol": {"specific_resistance_fOhm_m2": 1.49, "conductance_per_fOhm_m2": 0.4528, "perfect_crystal's_ballistic_conductance_per_fOhm_m2": 1.39, "percent_of_channels_reflected": 67.3, "program's_estimate_of_the_k_sum's_error_in_the_conductance_percent": 0.8}, "LAK": {"specific_resistance_fOhm_m2": 1.64, "conductance_per_fOhm_m2": 0.424, "perfect_crystal's_ballistic_conductance_per_fOhm_m2": 1.39, "percent_of_channels_reflected": 69.5, "program's_estimate_of_the_k_sum's_error_in_the_conductance_percent": 0.8}}, "clean_boundary's_specific_resistance_fOhm_m2": {"r²SCAN": 1.5, "PBEsol": 1.5, "LAK": 1.53}, "added_resistance_fOhm_m2": {"r²SCAN": 0.06, "PBEsol": -0.01, "LAK": 0.11}, "added_as_percent_of_the_clean": {"r²SCAN": 4, "PBEsol": -1, "LAK": 7}, "agreement": "The change is within our margin of 3% in some of the methods.", "in_r²SCAN": {"guest's_neighbours_within_1.25_times_its_shortest_bonds_A": {"Ru": [2.54, 2.56, 2.57, 2.57, 2.57, 2.59, 2.59], "Al": [3.01, 3.01, 3.03, 3.1, 3.1, 3.14]}, "widening_over_the_clean_boundary_A": 0.1, "grains'_slide_from_the_start_A": 0.0, "largest_change_in_a_distance_under_3.5_A_from_the_start_A": 0.12, "guest's_Bader_charge_e": 0.85}, "notes_on_the_results": {"doubts": ["The methods differ by more than twofold on what the guest adds, so its size is unsettled.", "In r²SCAN and PBEsol and LAK this cell or the clean one lacks the second, refined self-consistent run, so their difference is less sure."]}}, {"guests_per_nm2": 6.49, "guests'_spacing_along_their_rows_and_between_those_A": [4.2, 3.7], "doubts": ["Some of these results are doubtful; see the notes after them."], "results": {"r²SCAN": {"specific_resistance_fOhm_m2": 2.8, "conductance_per_fOhm_m2": 0.2838, "perfect_crystal's_ballistic_conductance_per_fOhm_m2": 1.39, "percent_of_channels_reflected": 79.5, "program's_estimate_of_the_k_sum's_error_in_the_conductance_percent": 0.8}, "PBEsol": {"specific_resistance_fOhm_m2": 2.54, "conductance_per_fOhm_m2": 0.3062, "perfect_crystal's_ballistic_conductance_per_fOhm_m2": 1.39, "percent_of_channels_reflected": 77.9, "program's_estimate_of_the_k_sum's_error_in_the_conductance_percent": 0.8}, "LAK": {"specific_resistance_fOhm_m2": 3.07, "conductance_per_fOhm_m2": 0.2635, "perfect_crystal's_ballistic_conductance_per_fOhm_m2": 1.39, "percent_of_channels_reflected": 81.0, "program's_estimate_of_the_k_sum's_error_in_the_conductance_percent": 0.7}}, "clean_boundary's_specific_resistance_fOhm_m2": {"r²SCAN": 1.5, "PBEsol": 1.5, "LAK": 1.53}, "added_resistance_fOhm_m2": {"r²SCAN": 1.3, "PBEsol": 1.05, "LAK": 1.55}, "added_as_percent_of_the_clean": {"r²SCAN": 86, "PBEsol": 70, "LAK": 101}, "agreement": "All 3 methods with a value have it raise the resistance, by 70% to 101%.", "in_r²SCAN": {"guest's_neighbours_within_1.25_times_its_shortest_bonds_A": {"Ru": [2.55, 2.58, 2.58, 2.58, 2.58, 2.58, 2.58], "Al": [3.05, 3.05, 3.05, 3.14, 3.14, 3.14]}, "widening_over_the_clean_boundary_A": 0.16, "grains'_slide_from_the_start_A": 0.01, "largest_change_in_a_distance_under_3.5_A_from_the_start_A": 0.26, "guest's_Bader_charge_e": 0.82}, "notes_on_the_results": {"doubts": ["In r²SCAN and PBEsol and LAK this cell or the clean one lacks the second, refined self-consistent run, so their difference is less sure."]}}], "the_boundary": {"about": "In r²SCAN, for the clean boundary in the periodic bicrystal. A bond joins unlike atoms within 3.23 Å. An atom is disturbed if its neighbours lie, as a root mean square, over a tenth of the shortest bond from their places in either grain.", "lattice_constants_A": [2.983, 2.983, 2.983], "energy_J_m2": 1.557, "excess_volume_A3_per_A2": 0.43, "repeat's_area_A2": 15.4, "the_boundary's_plane_is": "a mirror", "disturbed_atoms_per_nm2": 32.4, "net_bonds_missing_per_nm2": 13.0, "shortest_distances_A": {"bicrystal": {"Al–Al": 2.92, "Al–Ru": 2.49, "Ru–Ru": 2.32}, "bulk": {"Al–Al": 2.98, "Al–Ru": 2.58, "Ru–Ru": 2.98}}}, "structure_at_6.49_guests_per_nm2": {"guest's_place_among_the_atoms_between_counted_from_0": 8, "repeat_in_the_plane_A": [[4.2186, 0.0, 0.0], [2.1093, 3.6535, 0.0]], "lower_crystal": {"fills_the_heights_below_A": 3.204, "vectors_A": [[-2.1093, 3.6535, 0.0], [-4.2186, 0.0, 0.0], [-2.1093, 1.2178, 1.7223]], "atoms_A": [["Ru", 2.107, 0.0, 6.218], ["Al", 2.107, 0.0, 8.801]]}, "atoms_between_A": [["Al", 2.107, 0.0, 3.639], ["Ru", 2.107, 2.435, 4.492], ["Al", 4.216, 1.217, 5.361], ["Ru", 2.107, -0.002, 6.239], ["Al", 2.106, 2.434, 7.067], ["Ru", 4.216, 1.216, 8.042], ["Al", 2.106, -0.002, 8.753], ["Ru", 2.106, 2.433, 9.738], ["W", 4.216, 1.215, 10.589], ["Ru", 2.106, -0.003, 11.427], ["Al", 2.106, 2.433, 12.569], ["Ru", 2.107, -0.002, 13.792], ["Al", 4.216, 1.215, 14.578], ["Ru", 2.106, 2.433, 15.237], ["Al", 2.107, -0.002, 16.383], ["Ru", 4.216, 1.216, 17.113], ["Al", 2.107, 2.434, 17.968], ["Ru", 2.107, -0.001, 18.881], ["Al", 4.216, 1.217, 19.706], ["Ru", 2.107, 2.435, 20.584], ["Al", 2.108, 0.001, 21.455]], "upper_crystal": {"fills_the_heights_above_A": 21.874, "vectors_A": [[2.1093, -3.6535, 0.0], [4.2186, 0.0, 0.0], [2.1093, -1.2178, 1.7223]], "atoms_A": [["Ru", 2.108, 0.001, 18.86], ["Al", 2.108, 0.001, 21.444]]}}, "notes_on_the_results": {"doubts": ["In r²SCAN the guest hardly binds to this boundary, if at all, so it wouldn't gather there. Its site lies 2.0 Å from the plane."]}, "run_times": ["r²SCAN relaxation between two leads, in our DFT code, 2 runs (37 atoms): 12 to 222 s each on 16 vCPUs (AMD EPYC, Intel Xeon).", "r²SCAN relaxation of a bicrystal and its third vector, in our DFT code, 2 runs (112 atoms): 30 to 76 s each on 32 vCPUs (AMD EPYC, Intel Xeon).", "r²SCAN relaxation between two leads, in our DFT code, 2 runs (74 to 148 atoms): 98 to 155 s each on 32 vCPUs (AMD EPYC, Intel Xeon).", "r²SCAN transmission in our DFT code, 2 runs (110 to 220 atoms): 812 to 3,304 s each on 32 vCPUs (AMD EPYC).", "PBEsol transmission in our DFT code, 2 runs (110 to 220 atoms): 1,354 to 2,882 s each on 32 vCPUs (Intel Xeon).", "LAK transmission in our DFT code, 2 runs (110 to 220 atoms): 1,799 to 3,583 s each on 32 vCPUs (AMD EPYC, Intel Xeon).", "r²SCAN transmission in our DFT code, 2 runs (55 atoms): 186 to 2,789 s each on 16 vCPUs (Intel Xeon).", "PBEsol transmission in our DFT code, 2 runs (55 atoms): 139 to 786 s each on 16 vCPUs (AMD EPYC, Intel Xeon 6975P-C).", "LAK transmission in our DFT code, 2 runs (55 atoms): 338 to 1,101 s each on 16 vCPUs (AMD EPYC, Intel Xeon).", "r²SCAN relaxation of a bicrystal and its third vector, in our DFT code, 4 runs (28 to 56 atoms): 13 to 90 s each on 16 vCPUs (Intel Xeon)."]}